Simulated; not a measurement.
{"formula": "Mn2FeMoO6", "space_group": "P1", "property": "Bader charges", "method": {"name": "r²SCAN+U (U = 1.7 eV on Mn, 2.5 eV on Fe and 2.7 eV on Mo), with Bader's analysis of the density", "program": "our DFT code", "known_error": "In our tests on over 100 crystals, our DFT code's and VASP's mean charges of an element differed by 0.01 e in the median, and by about 0.3 e at most, in perchlorates, where our DFT code's match a calculation with all the electrons."}, "notes": ["Sites are numbered by element in the order of the structure's list, and are given only where an element's atoms differ by 0.05 e or more.", "A Bader charge is not an oxidation state: in a salt it's usually smaller, and in an alloy it also counts how the atoms share the space.", "Our own script averages the atoms' charges, and gives any maximum of the density on a bond between two like atoms of a non-metal or metalloid to those atoms.", "The remaining notes are on the crystal's structure and ground state.", "The gap in r²SCAN+U may be too narrow, but a U on Mo or W can also open a gap in a crystal that is really a metal.", "r²SCAN+U can choose the wrong magnetic order, or give one to a crystal that really has none.", "With a U, an order of the d orbitals can distort a crystal far more than it really does."], "caution": "The crystal's structure or ground state is in some doubt; see the notes after the results.", "structure": {"cell": {"a": 5.227, "b": 5.237, "c": 5.523, "alpha": 90.73, "beta": 118.04, "gamma": 119.35}, "sites": [["Mn", "1a", 0, 0, 0], ["Mn", "1a", 0.001, 0.4873, 0.5046], ["Fe", "1a", 0.4539, 0.2217, 0.6693], ["Mo", "1a", 0.4357, 0.7104, 0.1523], ["O", "1a", 0.2652, 0.3296, 0.8562], ["O", "1a", 0.2646, 0.428, 0.35], ["O", "1a", 0.5112, 0.071, 0.3602], ["O", "1a", 0.5166, 0.9303, 0.8625], ["O", "1a", 0.8862, 0.8158, 0.3556], ["O", "1a", 0.9313, 0.5858, 0.8676]], "relaxed_in": "r²SCAN+U (U = 1.7 eV on Mn, 2.5 eV on Fe and 2.7 eV on Mo)", "starting_structure": "a calculated one from the Open Quantum Materials Database"}, "values": {"mean_charges_e": {"Mn": 1.55, "Fe": 1.9, "Mo": 2.63, "O": -1.27}, "charges_of_unlike_sites_e": {"O1": -1.3, "O2": -1.28, "O3": -1.27, "O4": -1.3, "O5": -1.19, "O6": -1.3}, "mean_basin_volumes_Å3": {"Mn": 9.9, "Fe": 7.9, "Mo": 9.4, "O": 12.2}}, "ground_state": {"method": "r²SCAN+U", "program": "our DFT code", "energy_above_hull_meV_per_atom": 68, "magnetic_order": "ferrimagnetic"}, "notes_on_the_results": {"notes": ["The remaining notes are on the crystal's structure and ground state.", "The crystal's relaxation began in space group R3 with 10 atoms in the primitive cell, and didn't keep that symmetry.", "In rougher runs, whose k-points may differ, another magnetic order has nearly the lowest one's energy, and a gap in r²SCAN+U that is about 0.4 eV wider."]}, "run_times": {"this_property": ["Our DFT code, r²SCAN+U single point with Bader charges (10 atoms, 7×7×7 k-mesh, spin-polarised): 52 s on 16 vCPUs (AMD EPYC)."]}}